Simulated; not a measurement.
{"material": "amorphous Ti₆₀Zr₄₀ oxide", "nominal_atomic_percent": {"O": 66.67, "Ti": 20.0, "Zr": 13.33}, "how_its_cells_were_made": "The learned potential PET-MAD-S 1.6 cooled 6 melts of about 100 atoms (starting temperature 3300 to 3900 K) at 73 to 85 K/ps, with its pressure corrected to DFT's, to 45% of their starting temperature, and then to 300 K in a few ps. VASP, in r²SCAN+rVV10 without spin, then relaxed each glass's atoms and volume at 0 K. Springs kept the hot anions from pairing. So fast a quench leaves more disorder than a real glass has, and the composition may really crystallise or unmix.", "cell": "Number 3 of 6. One cell's values scatter about the glass's.", "atoms_in_the_cell": {"O": 66, "Ti": 20, "Zr": 13}, "structure": {"method": "A learned potential's quench, last relaxed in r²SCAN+rVV10 by our DFT code.", "cubic_cell_side_angstrom": 10.518, "positions_angstrom": {"O": [[2.33, 3.97, 1.46], [5.35, 6.16, 7.42], [6.33, 8.57, 7.37], [4.66, 3.57, 5.05], [4.74, 9.9, 8.54], [0.91, 8.11, 5.13], [10.48, 0.34, 6.56], [0.15, 0.36, 9.59], [6.53, 6.47, 5.02], [7.93, 4.36, 6.57], [0.97, 3.82, 5.59], [2.93, 10.12, 5.03], [5.63, 7.47, 10.04], [9.87, 4.97, 0.61], [9.16, 9.8, 0.95], [7.39, 4.89, 1.8], [1.56, 3.5, 8.9], [8.88, 5.11, 8.73], [0.69, 8.52, 0.11], [8.44, 8.15, 4.3], [1.11, 9.52, 2.57], [2.47, 4.71, 3.98], [6.98, 9.75, 2.19], [10.36, 1.3, 1.6], [5.43, 10.45, 0.4], [7.0, 4.24, 4.16], [7.54, 1.74, 6.89], [9.18, 7.32, 2.12], [9.57, 5.46, 4.45], [6.65, 4.19, 10.07], [6.62, 1.64, 9.33], [3.61, 8.35, 6.88], [9.67, 3.45, 2.65], [2.45, 1.71, 6.61], [2.37, 0.96, 0.72], [5.89, 8.99, 4.56], [5.02, 0.44, 6.29], [2.73, 7.06, 3.78], [4.05, 4.71, 9.72], [2.77, 5.35, 6.85], [4.72, 2.65, 1.01], [9.1, 7.43, 9.82], [3.84, 1.9, 9.14], [7.36, 2.18, 1.7], [9.24, 0.15, 3.81], [3.93, 9.37, 2.85], [0.07, 5.79, 6.77], [4.72, 4.83, 2.37], [9.89, 2.99, 7.77], [6.38, 7.13, 2.09], [7.92, 9.97, 6.1], [2.34, 10.43, 8.47], [4.07, 1.9, 3.33], [6.56, 1.4, 4.19], [0.83, 5.9, 9.3], [3.29, 9.11, 0.3], [1.6, 2.03, 3.47], [3.09, 7.01, 9.05], [1.45, 6.5, 1.42], [9.31, 2.47, 4.95], [3.86, 6.85, 1.23], [10.44, 8.52, 7.93], [5.73, 3.52, 7.76], [9.07, 2.81, 10.1], [8.0, 10.02, 9.18], [8.56, 7.46, 6.75]], "Ti": [[3.69, 0.23, 9.82], [2.93, 5.52, 2.37], [10.39, 4.17, 9.4], [3.42, 10.11, 6.96], [9.57, 6.7, 8.03], [2.53, 5.17, 8.63], [8.59, 3.6, 1.22], [9.68, 4.23, 5.78], [2.28, 8.84, 3.8], [2.41, 7.57, 0.11], [8.64, 9.22, 2.7], [10.32, 1.91, 3.32], [9.68, 9.27, 9.48], [5.07, 3.18, 9.49], [4.87, 7.63, 8.2], [10.2, 6.78, 0.74], [6.96, 8.14, 5.68], [8.05, 1.15, 5.21], [0.77, 10.45, 0.96], [3.06, 2.37, 1.73]], "Zr": [[7.79, 3.27, 8.37], [4.85, 0.09, 4.27], [1.58, 6.0, 5.33], [0.9, 1.5, 7.88], [7.84, 6.09, 3.47], [6.57, 0.11, 7.74], [2.73, 2.87, 5.0], [9.87, 9.04, 6.0], [5.83, 3.14, 3.0], [7.36, 0.55, 0.46], [5.97, 4.7, 6.05], [5.17, 8.63, 1.39], [5.74, 5.72, 0.66]]}}, "density": {"method": "The volume that VASP's r²SCAN+rVV10 gave after the learned potential's quench.", "known_error": "It was 4% from the measured density (root mean square) in 45 oxide glasses and dense films.", "g_per_cm3": 4.57}, "thermal_conductivity": {"method": "Calculated by the harmonic theory of Allen and Feldman, in r²SCAN+rVV10 without spin, by our plane-wave PAW DFT code. That relaxed the cell's atoms again at its volume, to 0.003 eV/Å, and found its force constants by perturbation theory, at 500 eV and Γ. They were interpolated to 4×4×4 wavevectors, with the long-ranged forces of the Born charges. A mode's diffusivity sums its couplings to the others by the heat flux, and we gave that sum's delta function a Gaussian's standard deviation of 1.2 meV, which is four spacings of the lower half of the modes. The modes have Bose–Einstein statistics, and the structure is frozen at every temperature. Anharmonicity, the long free paths of sound waves, any electrons' heat and a film's interfaces are left out.", "known_error": "It usually reads low, and it failed its check on films. For about 55 bulk oxide glasses at room temperature, it gave a median 0.8 of the measured value, and 0.65 to 1.1 for eight in ten. About a quarter of those were measured as diffusivities, which we multiplied by our own heat capacities. For 19 oxide and nitride films the median was 0.8 too, but that range was 0.5 to 1.6, and it predicted the changes between one laboratory's films no better than assuming none. In–Zn and In–Ga–Zn oxides read 0.45 to 0.75, and no oxide of Hf or Zr could be checked. Other temperatures are nearly unchecked, and the cold values can be much lower still, as Si₃N₄'s was at 100 K.", "at_300_k_w_per_m_k": 1.1, "along_x_y_and_z_at_300_k_w_per_m_k": [1.07, 1.11, 1.14], "by_temperature_w_per_m_k": {"100 K": 0.493, "150 K": 0.726, "200 K": 0.895, "250 K": 1.02, "300 K": 1.1, "400 K": 1.21, "500 K": 1.27, "600 K": 1.31}}, "dielectric_response": {"method": "Perturbation theory in r²SCAN+rVV10 by our DFT code, on a shifted 2×2×2 mesh, with the ions' part from the harmonic modes at Γ. One soft mode can dominate that part in a cell.", "known_error": "These weren't themselves checked against measurements. In 356 oxide cells both constants were a median 2% above those of a method in VASP, whose static constant erred by about 25% against measured oxides. That one was 1.6 to 1.8 times too high for five of nine films with much La or Zr, and only 0.4 to 0.6 of the four highest measured constants, those of Nb₂O₅, SrTa₂O₆, LaLuO₃ and a bismuth borate.", "electronic_dielectric_constant": 5.21, "static_dielectric_constant": 25.0, "mean_born_charges_e": {"O": -2.63, "Ti": 5.16, "Zr": 5.44}}, "run_times": ["r²SCAN+rVV10 relaxation, perturbation theory with a field and Allen–Feldman sums in our DFT code (99 atoms): 518 s on 16 vCPUs (AMD EPYC)."]}